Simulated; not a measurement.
{"formula": "BaDy2MnO5", "space_group": "Pnma", "property": "altermagnetism and spin splitting", "method": {"name": "r²SCAN+U (U = 1.7 eV on Mn)", "program": "our DFT code", "known_error": "Its classing of a given order agreed with a second analysis for all 137 antiferromagnets in our tests, so it is as sure as the calculated order and structure."}, "notes": ["The class leaves out the moments of the 4f electrons that are held in the core, and so holds only while those have no order of their own.", "The remaining notes are on the crystal's structure and ground state.", "Dy is calculated as trivalent, with its 4f electrons held in the core, so their moment and levels are left out. Its PAW file is pslibrary's, regenerated with an added f projector that was set by agreement with VASP.", "In our tests on oxides of divalent Mn or Ni, the gap in r²SCAN with a U was mostly too narrow, by up to 1.8 eV.", "r²SCAN+U can choose the wrong magnetic order, or give one to a crystal that really has none."], "values": {"is_altermagnet_without_4f_moments": false, "largest_spin_moment_within_a_sphere_without_4f_moments_μB": 3.95, "best_other_order_less_best_altermagnet_meV_per_magnetic_atom": -1.6}, "structure": {"cell": {"a": 12.4, "b": 5.75, "c": 7.126}, "sites": [["Ba", "4c", 0.1006, 0.25, 0.0819], ["Dy", "4c", 0.2066, 0.25, 0.6243], ["Dy", "4c", 0.4257, 0.25, 0.9012], ["Mn", "4c", 0.3479, 0.25, 0.3087], ["O", "4c", 0.3989, 0.25, 0.5786], ["O", "8d", 0.0649, 0.4991, 0.6639], ["O", "8d", 0.2243, -0.0007, 0.3624]], "relaxed_in": "r²SCAN+U (U = 1.7 eV on Mn)", "starting_structure": "a measured one from the Crystallography Open Database"}, "ground_state": {"method": "r²SCAN+U", "program": "our DFT code", "energy_above_hull_meV_per_atom": 0, "magnetic_order_without_4f_moments": "antiferromagnetic"}, "notes_on_the_results": {"notes": ["In the calculated order, spins are parallel out to 5.18 Å, and opposed in all of the Mn–Mn pairs at 5.47 Å and in none at 5.75 Å. The real crystal's pattern can be another.", "It isn't an altermagnet, since an inversion takes one spin's atoms to the other's, which makes the two spins' bands the same at every k-point. Of the orders that were searched, the best altermagnet lies 1.6 meV per Mn higher. That compares the best order of each sort on the structure and k-points of the search's rougher runs, and so leaves out what each gains by relaxing.", "The remaining notes are on the crystal's structure and ground state.", "In rougher runs, whose k-points may differ, another magnetic order lies level with the one that is given, and has a gap in r²SCAN+U that is about 0.3 eV wider."]}}